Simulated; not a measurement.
{"formula": "LaMnN2", "space_group": "Pmmn", "property": "electric field gradients and quadrupole couplings", "method": {"name": "r²SCAN", "program": "dft", "known_error": "In our tests on 74 crystals, none a known magnet or with a U, 83 quadrupole couplings lay typically 10% from the measured ones, but small ones can be far off, and in four salts with nearly degenerate d orbitals Fe's Mössbauer splittings were mostly 1.6 to 3 times too large."}, "notes": ["The gradients are for atoms at rest. Vzz is the tensor's principal value of largest size. A coupling is the size of eQVzz/h, for the isotope's tabulated quadrupole moment Q (Stone, IAEA, INDC(NDS)-0833, 2021). A site's number counts its element's sites in the structure's order.", "The gradients are those of the magnetic state, whose order, uneven filling of the orbitals or slight distortion can give a site a gradient or an asymmetry that the structure's symmetry forbids. Where it makes a site's atoms differ, the largest is given. An NQR line leaves out the hyperfine field of that order, which would split it.", "The remaining notes are on the crystal's structure and ground state.", "r²SCAN can choose the wrong magnetic order, or give one to a crystal that really has none."], "caution": "The crystal's structure or ground state is in some doubt; see the notes after the results.", "structure": {"origin_choice": 2, "cell": {"a": 3.547, "b": 3.896, "c": 7.774}, "sites": [["La", "2a", 0.25, 0.25, 0.1693], ["Mn", "2a", 0.25, 0.25, 0.5868], ["N", "2a", 0.25, 0.25, 0.8485], ["N", "2b", 0.25, 0.75, 0.5649]], "relaxed_in": "r²SCAN", "starting_structure": "a calculated one, made by putting other elements into a structure from the Materials Project or the Crystallography Open Database and relaxing it with the learned potential PET-OMat"}, "values": {"sites": {"La": {"Vzz_1e21_V_per_m2": 4.51, "asymmetry": 0.3, "isotope": "139La", "quadrupole_coupling_size_MHz": 22.5, "highest_NQR_line_MHz": 4.77}, "Mn": {"Vzz_1e21_V_per_m2": -2.23, "asymmetry": 0.22, "Vzz_axis": "along c (towards a neighbouring N)", "isotope": "55Mn", "quadrupole_coupling_size_MHz": 17.8, "highest_NQR_line_MHz": 5.3}, "N1": {"Vzz_1e21_V_per_m2": 2.2, "asymmetry": 0.33, "isotope": "14N", "quadrupole_coupling_size_MHz": 1.09, "highest_NQR_line_MHz": 0.906}, "N2": {"Vzz_1e21_V_per_m2": 0.71, "asymmetry": 0.57, "isotope": "14N", "quadrupole_coupling_size_MHz": 0.351, "highest_NQR_line_MHz": 0.313}}}, "ground_state": {"method": "r²SCAN", "program": "dft", "energy_above_hull_meV_per_atom": 0, "magnetic_order": "antiferromagnetic"}, "notes_on_the_results": {"notes": ["By Löwdin's projections, Mn's d orbitals hold 5.34 electrons, and dxy + dx²−y² − (dxz + dyz)/2 − dz² is −0.14, with z along the axis of Vzz. These counts move charge from anions to cations, so they compare only between sites with like neighbours, and to about 0.03 electron. A positive imbalance makes Vzz more positive, but uneven p orbitals, which aren't counted, often outweigh it.", "The remaining notes are on the crystal's structure and ground state.", "Without a U, the gap in r²SCAN of a compound with moments on an open d shell can be several times too narrow."]}, "run_times": {"this_property": ["r²SCAN single point with electric field gradients (16 atoms, 192 k-points, spin-polarised): 17 s on 16 vCPUs (AMD EPYC).", "r²SCAN single point (16 atoms, 192 k-points, spin-polarised): 23 s on 16 vCPUs (AMD EPYC).", "Together these used 11 vCPU-minutes."]}}